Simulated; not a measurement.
{"formula": "C18H22I2N2O7", "space_group": "C2", "property": "point defect", "of": {"defect": "H vacancy", "site": ["H", "4c", 0.0348, 0.5656, 0.0449]}, "method": {"name": "r²SCAN+rVV10 supercell at one k-point, searched from several starting structures in PBEsol, corrected for its size, and set against HSE06's band edges", "program": "VASP 6.6.1, with our DFT code for the band edges and the permittivity, and pydefect 0.10.1 for the correction"}, "notes": ["Only the nearest neighbours are listed, so longer bonds may be left out.", "The remaining notes are on the crystal's structure and ground state.", "In a crystal of molecules, the gap in r²SCAN+rVV10 was typically 35 to 45% narrower than by G₀W₀ in our tests."], "caution": "Some of these results are doubtful; see the notes after them.", "values": {"stable_charges": null, "transition_levels": null, "formation_energy_with_fermi_level_at_valence_band_top_eV": null, "formation_energy_with_fermi_level_in_mid_gap_eV": null}, "structure": {"cell": {"a": 18.594, "b": 5.871, "c": 9.484, "beta": 91.02}, "sites": [["C", "4c", 0.0733, 0, 0.237], ["C", "4c", 0.094, 0.2197, 0.4616], ["C", "4c", 0.1115, 0.0339, 0.3768], ["C", "4c", 0.1197, 0.0461, 0.1076], ["C", "4c", 0.1254, 0.2455, 0.5946], ["C", "4c", 0.1562, 0.2779, 0.1196], ["C", "4c", 0.1628, 0.8792, 0.4278], ["C", "4c", 0.1778, 0.093, 0.6437], ["C", "4c", 0.197, 0.911, 0.5574], ["H", "4c", 0.0272, 0.1146, 0.2292], ["H", "4c", 0.0348, 0.5656, 0.0449], ["H", "4c", 0.0524, 0.8265, 0.2287], ["H", "4c", 0.0541, 0.3411, 0.4242], ["H", "4c", 0.0856, 0.0406, 0.0126], ["H", "4c", 0.1537, 0.7019, 0.1046], ["H", "4c", 0.1748, 0.7262, 0.3684], ["H", "4c", 0.2017, 0.8737, -0.0011], ["H", "4c", 0.2155, 0.8861, 0.1682], ["H", "4c", 0.2365, 0.7889, 0.5958], ["H", "4c", 0.2373, -0.0124, 0.8015], ["O", "2a", 0, 0.6677, 0], ["O", "4c", 0.1163, 0.4489, 0.1272], ["O", "4c", 0.2071, 0.1229, 0.7737], ["O", "4c", 0.224, 0.2782, 0.127], ["N", "4c", 0.1756, 0.8669, 0.0933], ["I", "4c", 0.0873, 0.4924, 0.7349]], "relaxed_in": "r²SCAN+rVV10", "starting_structure": "a measured one from the Crystallography Open Database"}, "ground_state": {"method": "r²SCAN+rVV10", "program": "our DFT code", "energy_above_hull_meV_per_atom": 198, "magnetic_order": "none"}, "notes_on_the_results": {"notes": ["Charges from +3 to −1 were calculated, in a supercell of 102 atoms whose images lie 9.7 Å apart. There, at one mean-value k-point, away from Γ, VASP relaxed eleven defect structures with PBEsol, and then, with r²SCAN+rVV10, the best at each charge that the defect held. A relaxation stops, often at its first step in the second functional, once it is predicted to gain under 4 meV more in the first or 8 meV in the second, and that gain is counted. One that runs out of steps may have up to 50 meV left. The size correction (after Kumagai and Oba) uses a static permittivity of 3.5 to 4.3 by axis. Of two sites it is on the one that is lowest at a charge of +1, by 0.96 eV in PBEsol. Its other charges were started only there, and on another site its levels may differ. Of the eleven sites that H has, only three were calculated.", "The band edges are HSE06's, by our DFT code, 4.7 eV apart. Aligned by the mean electrostatic potential, HSE06's valence-band top lies 0.39 eV below r²SCAN+rVV10's, and its conduction-band bottom 0.45 eV above r²SCAN+rVV10's, whose gap is 3.84 eV with the supercell's settings. These values leave out spin–orbit coupling, which narrows the ground state's gap by 0.02 eV. Unless it is said below, a deep level stays put while those edges move, so its depth changes by that edge's shift.", "The defect's levels aren't settled, since at a charge of +3 the whole cell rearranged. Started from the same rearrangement, the perfect supercell gains nothing that matters in PBEsol, so the rearrangement is the defect's own, and reaches too far for this cell.", "The study goes on without counting those runs of the defect, so none of the numbers below is settled. That leaves no calculated state at a charge of +3, though one there may be stable. It may lie far lower, so any formation energy below may be far too high, and any charge beyond those that were calculated is a guess. As the Fermi level rises through the gap, the defect's charge goes from +1 to 0, then −1. (+1/0) lies 1.00 eV above the valence-band top and 3.69 eV below the conduction-band bottom. (0/−1) lies 1.53 eV above the valence-band top and 3.15 eV below the conduction-band bottom.", "At a charge of +1, one O atom nearby moves 2.2 Å, and then has 1 H at 1.01 Å. At a charge of 0, with one unpaired electron and 79% of the atoms' spin on one O and one I, its nearest O (at first 0.97 Å away) moves about 0.25 Å outwards, and one I and one O have formed a bond of 2.31 Å. At a charge of −1, its nearest O (at first 0.97 Å away) moves about 0.4 Å outwards.", "Formation energy, not settled: 1.72 eV with the Fermi level in mid-gap (1.53 eV at the valence-band top and −0.62 eV at the conduction-band bottom), with a chemical potential, counted from the element at 0 K, of −0.32 eV for H, in equilibrium with elemental C, N₂ gas at 1000 K and 1 bar, solid NH₄I from the Materials Project and solid CH₄ from the Materials Project. By these energies the crystal can't form from H₂, I₂, N₂ and O₂ at 1000 K and 1 bar (−0.71 eV for H, −1.06 eV for I, −1.03 eV for N and −1.10 eV for O), so, of the growths that its competing phases allow, the one that needs the least of those gases is taken, whether or not it is the best. Where the energy is below zero, the defect would form until it had moved the Fermi level. These energies put the crystal 198 meV per atom above its competing phases of other formulas, so it is taken as level with them, which narrows the chemical potentials' range or fixes them.", "At a charge of 0 the defect can capture an electron from the conduction-band bottom, which frees 3.15 eV. Its luminescence isn't settled, since its levels aren't, so these numbers are only for information. The atoms then move, by 6.7 amu^½ Å in mass-weighted distance, and give 1.08 eV to phonons, so the emission peaks at 2.07 eV. Of that relaxation, 0.14 eV is the correction for the cell's size, mostly for the ions' polarisation beyond it. The motion and its forces are only those within the cell. By the forces that set off that motion, the phonons' mean energy is 57 meV, and so the Huang–Rhys factor is 19. That makes the band 0.59 eV wide at half its height in the cold, and 0.65 eV at 300 K. The two states' parabolas cross 1.00 eV up, which is the classical barrier to capture without light. Any error in HSE06's gap passes into these energies.", "At a charge of +3 at least one starting structure didn't settle, or rearranged the whole cell, and is left out. It didn't settle on every site, so a lower one may have been missed.", "These further numbers aren't settled. A state at a charge of +3 isn't counted, since the whole cell rearranged. If it is counted, then by r²SCAN+rVV10's own states, at +3, +1, 0 and −1, the uncounted state at a charge of +3 misses being stable by 1.47 eV."], "on_the_method": {"known_error": "This sort of defect wasn't checked systematically, but donors' levels deeper than 0.1 eV were 0.4 eV from measured ones on average, and anion vacancies' 0.6 eV; formation energies were 0.5 eV off for Schottky and Frenkel pairs, nearly all in halides, and a like calculation of neutral oxygen vacancies was 0.8 eV off."}}, "run_times": {"this_property": ["Our DFT code, r²SCAN single point, 2 runs (51 atoms): 7 s (24 k-points) and 19 s (80 k-points) on 16 vCPUs (AMD EPYC).", "Our DFT code, r²SCAN single point with band energies, 4 runs (51 atoms): from 13 s (24 k-points, bands at 15 k-points) to 30 s (45 k-points, bands at 4 k-points) on 16 vCPUs, summing to 92 s.", "Our DFT code, HSE06 single point with band energies (51 atoms, 12 k-points, bands at 3 k-points): 3.1 min on 16 vCPUs (Intel Xeon).", "Our DFT code, r²SCAN DFPT Γ-point phonons, permittivity and Born charges with their ground state (51 atoms, 24 k-points, further k-points of its own for the field's response): 4.4 min on 16 vCPUs (Intel Xeon).", "pydefect, finite-size charge corrections, 13 runs: 1 to 3 s each on 4 vCPUs (AMD EPYC), summing to 22 s.", "Its runs, timed or not, include those on the perfect crystal, and any on an element, but not those behind its hull of competing phases."]}}